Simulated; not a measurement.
{"formula": "ScTi2Mo", "space_group": "P4/mmm", "property": "magnetic moments under pressure", "method": {"name": "r²SCAN, from cells of slightly less and more volume with the shape and atoms relaxed, at 0 K", "program": "dft", "known_error": "In our tests of r²SCAN on three strongly magnetic metals, the net moment's fall with pressure was within 12% of the measured one in two of them, but three times too small in YFe₂, and in 29 crystals whose d ln m/d ln V was 1 or more, another meta-GGA found no magnetic order in half, and typically differed by a factor of two in the rest."}, "caution": "The crystal's structure or ground state is in some doubt; see the notes after the results.", "structure": {"cell": {"a": 3.261, "c": 6.964}, "sites": [["Sc", "1a", 0, 0, 0], ["Ti", "2h", 0.5, 0.5, 0.2983], ["Mo", "1b", 0, 0, 0.5]], "relaxed_in": "r²SCAN", "starting_structure": "a calculated one from the Alexandria database"}, "values": {"log_moment_slope_with_log_volume": 0.64, "hydrostatic_bulk_modulus_GPa": 103}, "ground_state": {"method": "r²SCAN", "program": "dft", "energy_above_hull_meV_per_atom": 70, "magnetic_order": "ferrimagnetic", "kind_of_order_is_decided_in_this_method": false}, "notes_on_the_results": {"notes": ["With 2% less and more volume (steps of 0.02 in ln V), and the shape and atoms relaxed, in the same magnetic order, the pressure changes by +2.14 and −1.99 GPa, which is a bulk modulus of 103 GPa. Each 1% of volume changes a by 0.24% and c by 0.53%.", "The integral of the spin density's size, which is 0.53 μB per atom, changes by −1.27% when squeezed and by +1.31% when stretched, so d ln m/d ln V is 0.64. The net moment changes by +0.025 and −0.025 μB per formula unit.", "The remaining notes are on the crystal's structure and ground state.", "The magnetic order is undecided, since the lowest states are too close to rank with confidence. DFT often gives a metal weak moments that the real one lacks, so this one's may not be real."]}, "run_times": {"this_property": ["r²SCAN relaxation in a fixed cell, 5 runs (4 atoms, 2,800 k-points, spin-polarised): from 9 s (1 step) to 15 s (2 steps) on 16 vCPUs (AMD EPYC), summing to 64 s."]}}